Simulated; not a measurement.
{"formula": "LuNiO3", "space_group": "P2_1/c", "property": "lattice thermal conductivity", "of": {"temperature_K": 300}, "method": {"name": "the phonons' Boltzmann equation with three-phonon, four-phonon and isotope scattering but none by spins, and wave-like tunnelling between branches, on forces from r²SCAN+U", "program": "The DFT code, phono3py 4.13 and FourPhonon 1.3, with our own scripts for the force constants", "known_error": "In our test of r²SCAN near 300 K on 44 crystals that are bonded in three dimensions, it lay typically 13% above single crystals' measured values and 50% above polycrystals', and one in ten was off by a factor of 2. None of those was a metal or a magnet, or held hydrogen."}, "notes": ["The conductivity is a mean over directions, for the perfect lattice as it is at 0 K, whether or not that survives to this temperature.", "The forces are those of the ferromagnetic state that was calculated, at 0 K. Heat that the spins carry is left out, and so is their scattering of phonons. That scattering would lower the lattice's part, above all where the spins are disordered. In our test at 300 K, MnF₂, MnO and MnTe, and NiO and Fe₂O₃ with a U, came out at 0.7 to 1.4 times their measured conductivities, but Cr₂O₃ at 3.4 times.", "The strongest bonds set the cubic forces' share, which says little of a loosely held atom.", "The carriers' medians are weighted by the heat that each mode carries, and that of the free path needn't be the product of the other two. These medians follow whichever modes still carry the heat, so more scattering can raise them.", "Branches are counted from the lowest at each wavevector.", "The phonons' mesh has 315 wavevectors, and a listed mode's share of the heat is that of all its equivalent wavevectors together. The modes nearest Γ also stand for the longer waves that the mesh misses, so their shares, and those of the lowest frequencies, depend on the mesh.", "Tunnelling between branches is in the conductivity, and is left out of the shares of the heat and of the medians.", "The grains' walls are taken to scatter every phonon. The values by axis within one grain have the bulk crystal's tunnelling.", "The heat capacity and the diffusivity too are the vibrations' alone.", "Wavevectors q are in the reciprocal axes of the conventional cell.", "The remaining notes are on the crystal's structure and ground state.", "The measured crystal that matches it was made under high pressure, and may be only metastable at normal pressure.", "In our tests on oxides of divalent Mn or Ni, the gap in r²SCAN with a U was mostly too narrow, by up to 1.8 eV.", "r²SCAN+U can choose the wrong magnetic order, or give one to a crystal that really has none."], "caution": "Some of these results are doubtful; see the notes after them.", "structure": {"cell": {"a": 5.107, "b": 5.483, "c": 8.932, "beta": 124.67}, "sites": [["Lu", "4e", 0.2272, 0.0776, 0.7494], ["Ni", "2a", 0, 0, 0], ["Ni", "2d", 0.5, 0, 0.5], ["O", "4e", 0.143, 0.187, 0.4458], ["O", "4e", 0.2604, 0.7028, 0.4422], ["O", "4e", 0.3696, 0.0373, 0.2567]], "relaxed_in": "r²SCAN+U (U = 2.4 eV on Ni)", "starting_structure": "a measured one from the Crystallography Open Database"}, "values": {"conductivity_W_per_m_K": 6.2, "conductivity_by_axis_W_per_m_K": {"a": 5.7, "b": 6.8, "c": 5.9}, "principal_conductivities_W_per_m_K": [5.7, 6.2, 6.8], "isotopically_pure_conductivity_W_per_m_K": 6.2, "conductivity_in_100_nm_grains_W_per_m_K": 4.1, "conductivity_by_axis_within_one_100_nm_grain_W_per_m_K": {"a": 3.9, "b": 4.5, "c": 4.0}, "frequency_below_which_heat_is_carried_in_100_nm_grains_cm-1": {"50%": 74, "90%": 273}, "percent_of_heat_by_the_lowest_three_branches_in_100_nm_grains": 61, "lattice_thermal_diffusivity_mm2_per_s": 2.0, "isochoric_heat_capacity_MJ_per_m3_K": 3.14, "heat_carriers": {"median_free_path_nm": 48, "median_speed_km_per_s": 2.7, "median_lifetime_ps": 14, "percent_of_heat_capacity_that_carries_half_the_heat": 0.58}, "frequency_below_which_heat_is_carried_cm-1": {"50%": 61, "90%": 226}, "percent_of_heat_by_frequency_cm-1": {"0 to 50": 33, "50 to 100": 45, "100 to 150": 6, "150 to 200": 2, "200 to 250": 5, "250 to 300": 3, "300 to 350": 1, "over 350": 4}, "percent_of_heat_by_branch": {"1": 25, "2": 23, "3": 26, "4": 3, "5": 1, "6": 1, "7 to 60": 21}, "modes_that_carry_the_most_heat": [{"branch": 3, "at": "q = (0, 1/7, 0)", "equivalent_wavevectors": 2, "frequency_cm-1": 50, "speed_km_per_s": 5.5, "lifetime_ps": 33, "percent_of_heat": 4.4}, {"branch": 3, "at": "q = (1/9, 0, 0)", "equivalent_wavevectors": 2, "frequency_cm-1": 49, "speed_km_per_s": 5.2, "lifetime_ps": 36, "percent_of_heat": 3.9}, {"branch": 3, "at": "q = (1/9, 0, −1/5)", "equivalent_wavevectors": 2, "frequency_cm-1": 46, "speed_km_per_s": 5.3, "lifetime_ps": 35, "percent_of_heat": 3.7}, {"branch": 3, "at": "q = (0, 1/7, 1/5)", "equivalent_wavevectors": 4, "frequency_cm-1": 74, "speed_km_per_s": 5.0, "lifetime_ps": 20, "percent_of_heat": 3.4}, {"branch": 3, "at": "q = (1/9, 1/7, 0)", "equivalent_wavevectors": 4, "frequency_cm-1": 72, "speed_km_per_s": 5.1, "lifetime_ps": 14, "percent_of_heat": 2.6}, {"branch": 1, "at": "q = (1/9, 1/7, −1/5)", "equivalent_wavevectors": 4, "frequency_cm-1": 35, "speed_km_per_s": 2.7, "lifetime_ps": 46, "percent_of_heat": 2.4}, {"branch": 3, "at": "q = (1/9, 1/7, −1/5)", "equivalent_wavevectors": 4, "frequency_cm-1": 70, "speed_km_per_s": 5.2, "lifetime_ps": 12, "percent_of_heat": 2.3}, {"branch": 3, "at": "q = (0, 0, 1/5)", "equivalent_wavevectors": 2, "frequency_cm-1": 52, "speed_km_per_s": 5.1, "lifetime_ps": 20, "percent_of_heat": 2.1}], "heat_capacity_weighted_anharmonic_linewidth_percent_of_frequency": 1.8, "cubic_forces_at_classical_thermal_displacements_percent_of_harmonic": 16, "four_phonon_percent_of_heat_carrying_phonons_scattering": 8, "tunnelling_percent_of_conductivity": 7}, "ground_state": {"method": "r²SCAN+U", "program": "dft", "energy_above_hull_meV_per_atom": 0, "magnetic_order": "ferromagnetic"}, "notes_on_the_results": {"notes": ["The force constants were fitted to the forces in 66 randomly displaced supercells, without the long-range forces of Born charges, which couldn't be calculated.", "The direction of the lowest principal value lies 17° from a.", "The conductivity would be 9% higher without four-phonon scattering, and unchanged in the relaxation-time approximation.", "Our own correction for the longest sound waves, which phono3py's mesh samples poorly, gives 17% of the conductivity.", "Tunnelling isn't calculated again for the mean values without four-phonon scattering, with one isotope of each element and in grains, but is held at 0.46 W/(m K).", "By the fitted force constants, the lowest optical mode at Γ is 80 cm⁻¹, with 84% of its kinetic energy on Lu; and the lowest mode of the waves that double the cell, at q = (0, 0, 1/2), is 64 cm⁻¹, moving the atoms mostly along a, with 72% of its kinetic energy on Lu, 15% on Ni and 14% on O.", "A separate calculation of its harmonic spectrum, by frozen waves, found no imaginary mode at its own wavevectors."]}, "run_times": {"this_property": ["Drawing of randomly displaced supercells: 2 s on 4 vCPUs (Intel Xeon).", "r²SCAN+U single point, 74 runs (spin-polarised): from 92 s (60 atoms, 30 k-points) to 11 min (100 atoms, 48 k-points) on 16 vCPUs, summing to 5.3 h.", "PBEsol+U single point, 12 runs (20 atoms, spin-polarised): from 11 s (24 k-points, light settings) to 35 s (54 k-points) on 4 vCPUs (AMD EPYC), summing to 4.2 min.", "PBEsol+U single point (20 atoms, 192 k-points, spin-polarised): 23 s on 16 vCPUs (AMD EPYC).", "PBEsol+U search for the lowest filling of the orbitals, 2 runs (20 atoms, 12 k-points, spin-polarised, light settings): 17 to 41 s each on 4 vCPUs (AMD EPYC).", "PBEsol+U relaxation, 2 runs (20 atoms, spin-polarised): 29 s (96 k-points, 8 steps) and 70 s (420 k-points, 5 steps) on 16 vCPUs (AMD EPYC).", "PBEsol+U single point with band energies, 4 runs (20 atoms, 420 k-points, spin-polarised): from 32 s (bands at 82 k-points) to 59 s (bands at 203 k-points) on 16 vCPUs, summing to 3.1 min.", "phono3py and FourPhonon, phonon Boltzmann transport with three-phonon scattering and randomly sampled four-phonon processes, after a fit of force constants to given forces (20 atoms, 315 three-phonon q-points): 6.2 min on 16 vCPUs (AMD EPYC).", "Together these used 88 vCPU-hours."]}}